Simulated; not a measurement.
{"formula": "YMg2Pt9", "space_group": "P4/mmm", "property": "optical response and colour of a metal", "method": {"name": "r²SCAN", "program": "dft", "known_error": "In our tests on 21 metals, its reflectance near 633 nm missed the measured one by 4 percentage points in the median, but by 19 to 28 in copper, TiN and AuAl₂, and in an earlier test by 38 in VN."}, "notes": ["The spectrum is that of independent particles, without local fields or spin–orbit coupling. The free electrons' damping isn't calculated, but taken as 0.1 eV. The transitions between bands are smeared by 0.1 eV, and their lifetimes, which would smooth peaks and dips, are left out.", "A reflectance is a flat surface's at normal incidence, and the colour is that of its mirror reflection in daylight. They and ε are means over polarisations. The film is free-standing and has that mean ε, and the sunlight is AM1.5G. The sphere is far smaller than the wavelength, and a value for a range is a mean over photon energy. The dip is the lowest clear local minimum from 390 to 750 nm, and its place is only rough.", "The lowest plasmon is taken as the first energy at which ε₁ rises through zero with an ε₂ under 2, or under 5 if that zero is sharp."], "structure": {"cell": {"a": 3.994, "c": 11.923}, "sites": [["Y", "1a", 0, 0, 0], ["Mg", "2g", 0, 0, 0.3397], ["Pt", "1c", 0.5, 0.5, 0], ["Pt", "2e", 0, 0.5, 0.5], ["Pt", "2h", 0.5, 0.5, 0.3381], ["Pt", "4i", 0, 0.5, 0.1777]], "relaxed_in": "r²SCAN", "starting_structure": "a calculated one from the Alexandria database"}, "values": {"unscreened_plasma_energy_of_free_electrons_eV": 4.87, "least_unscreened_plasma_energy_over_polarisations_eV": 3.79, "polarisation_of_plasmon_and_onset": "across c", "lowest_plasmon_eV": null, "interband_onset_eV": null, "reflectance_percent": {"450 nm": 66, "550 nm": 59, "633 nm": 54, "650 nm": 55}, "permittivity_at_633_nm": {"ε1": 2.4, "ε2": 23}, "dip_in_reflectance": {"wavelength_nm": 620, "reflectance_percent": 54}, "interband_ε2": {"0.5 eV": 85, "0.75 eV": 41, "1 eV": 33, "1.25 eV": 27, "1.5 eV": 23, "2 eV": 23, "3 eV": 14, "5 eV": 7.8}, "colour_CIELAB": {"L*": 81, "a*": -3, "b*": -6, "C*": 7}, "sunlight_absorbed_by_an_opaque_piece_percent": 35, "daylight_through_a_10_nm_film_percent": 15, "width_of_hyperbolic_range_eV": 0.0, "absorption_of_a_small_sphere_in_water_um2_per_um3": {"400 to 700 nm": 12, "700 to 1350 nm": 5.2}, "mean_interband_ε2_from_800_to_2500_nm": 37}, "ground_state": {"method": "r²SCAN", "program": "dft", "energy_above_hull_meV_per_atom": 10, "magnetic_order": "none"}, "notes_on_the_results": {"notes": ["The free electrons' plasma energy is 4.87 eV (5.3 across c and 3.8 along c). The plasmon is given for light polarised across c, where the crystal conducts best. That polarisation's ε₁ first rises through zero at 1.79 eV, but with an ε₂ of 23 that is too damped to count as a plasmon. That polarisation has no plasmon up to 24 eV.", "Up to 8 eV, the mean ε₂ of the transitions between bands has a local peak of 32 at 2.4 eV. For light polarised across c, the ε₂ of the transitions between bands is already over 1 at 0.3 eV, the lowest energy that is looked at, so no onset is given.", "The absorption of a small sphere of it in water has no strong, clear peak between 0.5 and 5 eV, but rises to 63 μm² per μm³ by 5 eV. The sphere's plasmon needs ε₁ near −3.5 and a small ε₂.", "From 1.73 eV to 1.79 eV, ε₁ is negative for one polarisation and positive for another. But to count as hyperbolic it has to be larger in size than ε₂ in both, and no such range is 0.05 eV wide. Within that stretch it comes nearest at 1.75 eV, where ε is −0.56 + 23i across c and 0.58 + 22i along c."]}, "run_times": {"this_property": ["r²SCAN single point with independent-particle optics (12 atoms, 324 k-points, 162-point k-mesh for the optics, 207 bands, k·p interpolation between the k-points): 2.6 min on 4 vCPUs (AMD EPYC)."]}}